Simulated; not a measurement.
{"formula": "Mg6Zn5Sn", "space_group": "Immm", "property": "Bader charges", "method": {"name": "r²SCAN, with Bader's analysis of the density", "program": "our DFT code", "known_error": "In our tests on over 100 crystals, our DFT code's and VASP's mean charges of an element differed by 0.01 e in the median, and by about 0.3 e at most, in perchlorates, where our DFT code's match a calculation with all the electrons."}, "notes": ["Sites are numbered by element in the order of the structure's list, and are given only where an element's atoms differ by 0.05 e or more.", "A Bader charge is not an oxidation state: in a salt it's usually smaller, and in an alloy it also counts how the atoms share the space.", "Our own script averages the atoms' charges, and gives any maximum of the density on a bond between two like atoms of a non-metal or metalloid to those atoms.", "Electrons between the atoms, as in an electride, count as an atom's unless the density has a maximum there.", "The values leave out spin–orbit coupling."], "structure": {"cell": {"a": 4.215, "b": 8.164, "c": 12.838}, "sites": [["Mg", "4g", 0, 0.2275, 0], ["Mg", "8l", 0, 0.2608, 0.3313], ["Zn", "2b", 0, 0.5, 0.5], ["Zn", "4i", 0, 0, 0.1733], ["Zn", "4j", 0.5, 0, 0.3307], ["Sn", "2c", 0.5, 0.5, 0]], "relaxed_in": "r²SCAN", "starting_structure": "a calculated one from the Alexandria database"}, "values": {"mean_charges_e": {"Mg": 1.5, "Zn": -1.45, "Sn": -1.74}, "charges_of_unlike_sites_e": {"Zn1": -1.73, "Zn2": -1.58, "Zn3": -1.18}, "mean_basin_volumes_Å3": {"Mg": 6.9, "Zn": 28.4, "Sn": 37.4}}, "ground_state": {"method": "r²SCAN", "program": "our DFT code", "energy_above_hull_meV_per_atom": 118, "magnetic_order": "none"}, "run_times": {"this_property": ["Our DFT code, r²SCAN single point with Bader charges (12 atoms, 400 k-points): 37 s on 4 vCPUs (AMD EPYC)."]}}